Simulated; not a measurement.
{"defect": "a dangling bond on O, backed by three Hf", "passivant": "F in place of the O", "place": "1.9 Å into the amorphous HfO₂ from interface 1, monolayer WS₂ under amorphous HfO₂", "stack": "amorphous HfO₂ on monolayer WS₂", "series": ["one dangling bond's passivants (at H191, a dangling bond on O, backed by three Hf) in a stack of amorphous HfO₂ on monolayer WS₂, by the passivant", "F in place of the O on the dangling bonds in a stack of amorphous HfO₂ on monolayer WS₂", "F in place of the X (X is the site's own atom), at the dangling bond that H191 leaves in a stack of amorphous HfO₂ on monolayer MoS₂, and in stacks of the same bonding, by the sheet's metal"], "model": "The clean cell has 198 atoms and is 12.7 × 11.0 Å in the plane. It repeats 6 Å of monolayer WS₂ and 13 Å of amorphous HfO₂, with no vacuum. The periodic stack alternates unstrained monolayer WS₂ with amorphous HfO₂, whose outermost O atoms are 11 Å apart, across van der Waals gaps. One S atom has a weak bond of 2.9 Å to an exposed Hf. The oxide's faces have 2.9 hydroxyl groups per nm². The oxide was melted and quenched alone, between flat walls, on the learned potential NEP89, and then annealed on the learned potential PET-MAD, while a restraint kept the film from polarising along the normal. This one was chosen from 8 that r²SCAN+rVV10 relaxed, by their energies, gaps, built-in fields and odd coordinations. It was made with Mo, of which W then replaced all. r²SCAN+rVV10 aged it by keeping whichever of 294 local disturbances lowered it without ordering the glass further, and relaxed its atoms and its period. It is one model of many possible local structures.", "method": "Plane-wave PAW DFT in our DFT code, with waves that fade out about a cutoff of 510 eV and end at 561, the one k-point (¼, ¼, ¼) and 0.01 eV of Gaussian smearing. The meta-GGA r²SCAN and the screened hybrid HSE06 each relaxed all the atoms, at a fixed lattice. In this stack r²SCAN has rVV10 and HSE06 has D3(BJ), and the others have no dispersion. In the model that corrects for periodic images, the sheet has its bulk crystal's permittivities over one layer's spacing, and a further 0.6 Å of vacuum, with smoothed edges, parts it from the insulator on each side. That width was fitted to the far atoms' potentials in 58 charged states of such stacks with glasses, and in five with h-BN. The learned potential PET-MAD, which knows no charge, relaxed 10 starts of the bare defect and 12 with the passivant, and proposed their forms. Rough neutral single points, and then the relaxed states' orbitals, suggested which charges could be stable with the Fermi level between about -1.3 and 3.7 eV on HSE06's scale below. No charge past ±4 was tried, nor past ±2 in a cell that differs from the clean one only by an O atom or an added H. r²SCAN relaxed the likeliest forms, and any that were built by rule, with the charge 0 or −1 when bare and 0 with the passivant. HSE06 relaxed the lowest of them, and further starts. Each charge's lowest state was then solved again with a free spin and a search for lower electronic states. A charge counts only if it stays at the defect, and its periodic images are removed by this study's own solution of Komsa and Pasquarello's model for layered dielectrics. The single points are only of the charges that HSE06 holds. So small a cell can't show a shallow level. A layer's band edges are calculated apart, in the same functional on a k-mesh, and lined up by the potential at its inner atoms. They are the bulk material's, and lack a thin layer's confinement, though a monolayer's are those of the lone sheet. A crystal's have r²SCAN's shift from spin–orbit coupling, which nothing else has, and a glass's lie in the tails of its bands. No energy has vibrations or temperature.", "known_errors": "Against 10 measured activation energies of H₂'s reaction with dangling bonds and of the H's loss, with zero-point terms, HSE06 was 0.35 eV off on average (16% of their size). That missed our marks, but beat predicting no change between like cases. The others' mean misses were: HISS 0.36 eV (17%), r²SCAN 0.39 eV (18%). At the Si and Ge of a channel, its barriers counted from H₂ in the gas were on average 0.33 eV too low (21%), and its energies to free an H atom 0.48 eV too high (18%). Some of the measured barriers count from H₂ dissolved in the oxide, which could move that first error by 0.1 eV (6%) either way. Those are all in Si, SiGe, SiC or SiO₂, and no other material's, passivant's or step's energy was checked. r²SCAN's anharmonic X–H stretches were on average 2.6% from 12 measured ones, some of them on free surfaces. That failed our check, as it did no better between like cases than predicting no change. Against 10 measured levels of dangling bonds at Si and SiC under SiO₂, HSE06 was 0.58 eV off on average (28% of the gap). That failed our check, as it did no better between like cases than predicting no change. On Si its +1/0 levels were on average 0.31 eV too low (28%), and its 0/−1 levels 0.13 eV too high (12%). On SiC those of a C adatom over a second-layer C, which may not be the measured centre, were 2.01 eV too high (62%). Against 46 measured levels of main-group defects in bulk crystals, placed in the middle of such stacks' channels, HSE06 gave a value for 43, and was 0.13 eV off on average (7% of the gap). That missed our marks, but beat predicting no change between like cases. Against 24 measured levels of transition metals placed likewise, HSE06 was 0.18 eV off on average (13% of the gap). That passed our check. Against 9 measured levels in insulators, which are less surely assigned, HSE06 gave a value for 7, and was 0.54 eV off on average (8% of the insulator's calculated gap), mostly too low. That missed our marks, but beat predicting no change between like cases. Against 36 measured valence offsets at insulators, HSE06 was 0.73 eV off on average (36% of their size), mostly too low. That missed our marks, but beat predicting no change between like cases. HSE06's isotropic hyperfine couplings were a median of 22% from 9 measured ones. That missed our marks, but beat predicting no change between like cases. A 4×4 k-mesh moved r²SCAN's formation energies of seven defects by up to 0.03 eV (about 1%) in a stack on Si that is 12 Å wide, and a Si vacancy's by 0.18 eV (about 5%) in one of 11 Å. The search for forms had one round unless the method says two, and it can miss a lower one, above all in a glass. After one round, a harder search put some charge over 0.1 eV lower in r²SCAN in 18 of 70 random defects, by 0.55 eV on average (19% of those formation energies) and up to 1.3. After two, a third round did so in 8 of 50 others, by 0.47 eV on average (23% of those formation energies) and up to 1.0. A state with fewer than two unpaired electrons had our DFT code's light search for lower electronic states, and its standard one lowered none of 180 such states. In 139 defects, VASP's r²SCAN levels on the same structures differed by 0.02 eV on average (0.8% of the first layer's HSE06 gap). In 73 cases drawn at random, a wider search from another seed found a passivated form over 0.1 eV lower in r²SCAN for 21, by up to 3.44 eV (74% of its binding energy). In 69 cases, VASP's r²SCAN binding energy on the same structures differed by 0.03 eV on average (0.5%).", "notes": ["Bare: The defect may have further levels in its own layer's wider gap, since a charge whose orbital lies in the bands of monolayer WS₂ can't be kept on it here.", "Bare: A level within about 1 eV of an edge of amorphous HfO₂ may be that of a carrier which the glass traps by itself, beside the defect.", "Bare: At a level outside the gap of monolayer WS₂, one of the two charges would in time give its carrier to those bands. It stays at the defect here, since this thin cell's gap is wider or its own atoms hold it.", "With the passivant: No other charge was run, as no form had an orbital at the defect that could take one in that range. This cell can't show a shallow level.", "With the passivant: The defect may have further levels in its own layer's wider gap, since a charge whose orbital lies in the bands of monolayer WS₂ can't be kept on it here."], "conventions": "Edges, levels and orbitals count from each functional's own valence edge of monolayer WS₂, where that layer comes nearest to the bare defect. A built-in field makes that edge vary with depth, which moves any energy that changes the charge. A binding energy is what it takes to remove the passivant, and a reaction energy is negative where passivation gives energy off. An energy at an edge or at mid-gap has the Fermi level there in monolayer WS₂, and each defect in its lowest held charge. Atoms keep their numbers in the clean stack, added ones follow those, and z runs across the layers. Each near atom is at its periodic image nearest the defect, so a bond may cross the cell's edge. An IAO charge is an atom's charge in our DFT code's intrinsic atomic orbitals.", "band_edges_eV": {"HSE06": {"monolayer WS₂": {"valence": 0.0, "conduction": 2.07}, "amorphous HfO₂": {"valence": -1.27, "conduction": 4.28}}, "HISS": {"monolayer WS₂": {"valence": 0.0, "conduction": 2.15}, "amorphous HfO₂": {"valence": -1.72, "conduction": 4.63}}, "TASK": {"monolayer WS₂": {"valence": 0.0, "conduction": 1.78}, "amorphous HfO₂": {"valence": -0.73, "conduction": 4.59}}, "r²SCAN": {"monolayer WS₂": {"valence": 0.0, "conduction": 1.71}, "amorphous HfO₂": {"valence": -0.8, "conduction": 3.62}}}, "reaction_energy_at_mid-gap_eV": {"exchanging atoms with F₂ molecules and O₂ molecules": {"HSE06": -1.84, "HISS": -2.03, "r²SCAN": -1.66}}, "effect on the gap of monolayer WS₂": {"bare, it has the charge −1 across the gap, as a fixed charge or an ionised acceptor; with the passivant, it is neutral across the gap": ["HSE06", "HISS", "r²SCAN"]}, "lowest_held_charges_as_the_Fermi_level_rises_through_that_gap": {"bare": {"HSE06": ["−1"], "HISS": ["−1"], "TASK": ["−1"], "r²SCAN": ["−1"]}, "passivated": {"HSE06": ["0"], "HISS": ["0"], "r²SCAN": ["0"]}}, "charge_transition_levels_eV": {"bare": {"0/−1": {"HSE06": -0.64, "HISS": -0.49, "TASK": -0.99}}, "passivated": "No deep level was found."}, "agreement_of_the_functionals": {"all_give_the_reaction_with_the_elements_one_sign": true, "all_give_one_effect_on_the_gap": true}, "bare_at_mid-gap_in_HSE06": [{"charge": "−1", "net_spin_moment_mu_B": 0, "atoms": [{"atom": "O155", "bonds_angstrom": {"Hf59": 2.154, "Hf70": 2.155, "Hf53": 2.305}, "bond_angles_degrees": [102.2, 113.1, 134.9], "iao_charge": -0.88, "iao_charge_in_the_clean_stack": -0.85}], "largest_move_of_a_host_atom_angstrom": {"within 5 Å": 0.29, "beyond": 0.16}, "included_correction_for_periodic_images_eV": 0.06}], "passivated_in_HSE06": [{"charge": "0", "net_spin_moment_mu_B": 0, "atoms": [{"atom": "F199", "bonds_angstrom": {"Hf59": 2.221, "Hf70": 2.228}, "bond_angles_degrees": [123.6], "iao_charge": -0.56}], "new_bonds_angstrom": {"Hf59–F199": 2.22, "Hf70–F199": 2.23}, "largest_move_of_a_host_atom_angstrom": {"within 5 Å": 0.15, "beyond": 0.11}, "included_correction_for_periodic_images_eV": 0.0, "near_atoms_angstrom": {"F199": [0.0, 0.0, 0.0], "Hf59": [0.35, 1.62, 1.47], "Hf70": [1.5, -1.57, -0.49], "O120": [-1.76, 1.46, 1.44], "O126": [1.23, -2.1, 1.4], "O99": [1.74, 2.26, 0.24], "Hf53": [-2.84, -0.21, 0.64], "O128": [2.83, -0.2, -0.75], "O137": [-0.12, -2.89, -0.71], "O157": [-1.83, -2.06, 1.16], "O132": [1.8, 0.4, 2.51], "O180": [-0.77, -0.17, 3.05], "Hf56": [1.0, -1.22, 3.27], "S33": [-0.02, 1.45, -3.46], "H192": [-0.26, -3.54, -1.41], "O167": [-0.21, 3.63, 1.35], "Hf60": [-0.18, -3.69, 1.33]}}], "run_times": ["r²SCAN relaxation in our DFT code, 8 runs (197 to 198 atoms): 143 to 809 s each on 16 vCPUs (AMD EPYC, Intel Xeon).", "search of the defect's forms with the learned potential PET-MAD, 2 runs (197 atoms): 95 to 154 s each on 16 vCPUs (AMD EPYC).", "r²SCAN single point with a search for lower states in our DFT code, 2 runs (197 to 198 atoms): 217 to 732 s each on 16 vCPUs (AMD EPYC, Intel Xeon).", "r²SCAN rough single points on the proposed forms in our DFT code, 3 runs (197 atoms): 29 to 116 s each on 16 vCPUs (AMD EPYC).", "HSE06 relaxation in our DFT code (198 atoms): 1,190 s on 16 vCPUs (AMD EPYC).", "HSE06 single point with a search for lower states in our DFT code, 3 runs (197 to 198 atoms): 57 to 62 s each on one H200.", "HSE06 relaxation in our DFT code, 3 runs (197 atoms): 30 to 53 s each on one H200.", "HISS single point with a search for lower states in our DFT code, 2 runs (197 atoms): 71 to 117 s each on one H200.", "HISS single point with a search for lower states in our DFT code, 2 runs (197 to 198 atoms): 79 to 91 s each on one H100.", "TASK single point with a search for lower states in our DFT code, 3 runs (197 to 198 atoms): 567 to 1,877 s each on 16 vCPUs (AMD EPYC, Intel Xeon).", "r²SCAN relaxation in our DFT code, 2 runs (197 to 198 atoms): 20 to 23 s each on one H100.", "r²SCAN single point with a search for lower states in our DFT code (197 atoms): 17 s on one H100.", "HSE06 relaxation in our DFT code (197 atoms): 33 s on one H100.", "HSE06 single point with a search for lower states in our DFT code (197 atoms): 56 s on one H100."]}